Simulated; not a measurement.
{"material": "amorphous As₄₀Sb₁₅Te₄₅", "family": "chalcogenide glasses", "design": {"Ge": 0, "As": 40, "Sb": 15, "Si": 0, "Ga": 0, "chalcogens": {"Te": 100}}, "nominal_atomic_percent": {"As": 40, "Sb": 15, "Te": 45.0}, "method": "One small cell of this glass, which a learned potential quenched from the melt. r²SCAN-D3 in the DFT code relaxed the atoms without spin, in a cell whose volume the potential had set, and HSE06 was run on the result. A gap lies between a cell's highest filled and lowest empty levels at Γ. The gap without tail states leaves about four orbitals per hundred atoms out of each band. The formation energy is from the elements' crystals, with no correction. The quench is many orders of magnitude faster than any real melt's, and the glass has no hydrogen or pores, so a deposited film may be denser or lighter. This composition may crystallise or unmix when it is really melted. In tests r²SCAN-D3 lowered the potential's resting cells by 20 to 75 meV/atom, so the potential's structures are approximate. No glass with Sb and without Ge was compared with measurements. In such selenides this potential has given Sb four Se at 2.72 Å, where measured Ge–Ga–Sb–Se glasses have three at 2.58 Å, so this network may be its artefact.", "check_against_measurements": "None of these values has been checked against measurements.", "atoms_in_the_cell": {"As": 32, "Sb": 12, "Te": 36}, "shows_crystalline_order": false, "formation_energy_ev_per_atom": 0.074, "r2scan_gap_ev": 0.555, "r2scan_gap_without_tail_states_ev": 1.112, "hse06_gap_ev": 0.743, "hse06_gap_without_tail_states_ev": 1.424, "relaxation": {"converged": true, "steps": 29, "energy_change_ev": -2.256, "largest_force_left_ev_per_angstrom": 0.04}, "structure_from_the_learned_potential": {"cubic_cell_side_angstrom": 13.637, "positions_angstrom": {"As": [[11.114, 7.666, 6.885], [4.83, 8.799, 3.388], [5.636, 11.154, 3.214], [9.718, 0.201, 13.529], [11.773, 2.363, 3.021], [3.563, 4.08, 12.311], [7.487, 2.293, 6.741], [8.746, 3.577, 10.216], [13.154, 9.082, 6.865], [5.46, 8.348, 13.358], [7.813, 10.447, 2.27], [1.606, 2.548, 12.528], [9.219, 8.019, 13.188], [2.465, 5.128, 10.311], [7.054, 7.994, 2.567], [1.37, 10.692, 9.757], [11.966, 7.54, 10.408], [10.944, 11.308, 8.92], [10.555, 6.275, 12.012], [10.366, 8.831, 8.948], [8.389, 7.718, 4.7], [12.662, 10.735, 10.651], [3.952, 8.606, 11.362], [7.168, 7.039, 12.154], [11.296, 0.028, 3.682], [11.935, 5.909, 8.504], [8.233, 1.357, 1.515], [6.454, 2.612, 10.54], [12.423, 8.909, 0.337], [1.837, 7.573, 12.252], [9.79, 3.294, 1.672], [11.197, 3.34, 5.264]], "Sb": [[3.219, 11.584, 6.235], [3.676, 2.092, 1.444], [5.584, 8.182, 5.912], [7.648, 11.108, 9.031], [6.639, 10.802, 13.024], [8.997, 10.354, 4.78], [0.498, 8.496, 4.414], [6.038, 5.244, 2.444], [1.87, 12.129, 12.092], [10.266, 6.727, 2.92], [1.859, 4.412, 6.392], [0.871, 1.323, 4.139]], "Te": [[9.471, 10.327, 11.99], [11.921, 11.449, 6.477], [9.697, 0.822, 7.055], [6.746, 11.333, 6.295], [5.218, 11.371, 10.452], [1.732, 0.074, 1.574], [4.842, 6.64, 9.873], [3.498, 1.166, 5.619], [1.844, 3.687, 2.899], [8.696, 0.194, 3.852], [3.054, 0.867, 11.079], [11.663, 12.607, 1.311], [4.793, 5.525, 5.378], [6.214, 0.874, 8.577], [8.29, 4.335, 3.907], [10.341, 1.523, 9.699], [12.368, 5.62, 4.472], [3.198, 8.921, 7.266], [1.349, 12.698, 8.1], [12.89, 13.127, 11.661], [4.432, 11.798, 0.937], [3.309, 3.345, 8.569], [0.824, 6.532, 8.037], [1.548, 11.108, 4.018], [12.414, 6.256, 0.274], [6.859, 0.8, 12.369], [7.744, 8.262, 8.938], [1.357, 9.428, 0.49], [13.266, 2.494, 6.782], [5.357, 1.255, 3.622], [8.108, 4.582, 7.895], [11.779, 9.33, 2.963], [0.038, 3.815, 10.86], [10.983, 2.425, 12.935], [7.256, 4.763, 13.435], [2.954, 5.965, 0.395]]}}, "structure_relaxed_by_dft": {"cubic_cell_side_angstrom": 13.637, "positions_angstrom": {"As": [[11.285, 7.748, 6.908], [4.826, 8.868, 3.359], [5.376, 11.309, 3.183], [10.363, 0.109, 13.312], [11.486, 1.922, 3.427], [3.825, 4.029, 12.234], [7.348, 1.924, 6.571], [8.512, 3.509, 9.926], [13.304, 9.157, 7.137], [5.609, 8.483, 13.437], [7.738, 11.136, 2.406], [1.803, 2.539, 12.411], [9.267, 8.062, 13.169], [2.568, 5.242, 10.408], [6.976, 7.933, 2.551], [1.523, 10.857, 9.785], [11.976, 7.484, 10.402], [11.032, 11.219, 9.035], [10.545, 6.228, 12.002], [10.44, 8.782, 8.967], [8.227, 7.681, 4.715], [12.818, 10.785, 10.706], [3.805, 8.725, 11.667], [7.209, 7.134, 12.118], [10.848, 13.207, 3.784], [12.129, 5.914, 8.421], [8.54, 1.313, 0.977], [6.581, 2.049, 10.538], [12.371, 8.628, 0.743], [1.763, 7.456, 12.521], [10.057, 3.101, 1.75], [10.954, 3.005, 5.602]], "Sb": [[3.113, 11.934, 6.01], [3.433, 2.148, 1.48], [5.503, 8.39, 5.927], [7.74, 11.221, 9.133], [6.536, 11.016, 12.905], [8.905, 10.276, 4.761], [0.952, 8.492, 4.899], [6.096, 5.355, 2.314], [1.646, 12.325, 12.103], [9.989, 6.355, 3.114], [2.163, 4.722, 6.437], [0.654, 1.987, 4.056]], "Te": [[9.456, 10.334, 11.869], [11.936, 11.376, 6.615], [9.524, 0.546, 7.188], [6.77, 11.467, 6.264], [5.18, 11.093, 10.287], [1.568, 0.146, 2.066], [4.555, 6.988, 9.884], [3.118, 1.629, 5.711], [1.635, 4.196, 2.434], [8.231, 0.03, 3.261], [3.438, 0.702, 11.41], [11.613, 12.259, 1.517], [4.628, 5.699, 5.394], [5.776, 0.844, 8.314], [8.034, 4.272, 4.011], [10.593, 1.998, 9.334], [12.083, 5.265, 4.666], [3.039, 9.244, 7.035], [1.638, 12.925, 8.193], [12.85, 13.421, 11.121], [4.286, 11.982, 0.863], [3.491, 3.539, 8.654], [1.011, 6.712, 8.257], [1.232, 11.148, 3.997], [12.378, 6.026, 0.256], [7.959, 0.09, 11.478], [7.916, 8.33, 8.653], [1.339, 9.124, 0.851], [13.148, 2.175, 6.817], [5.045, 1.896, 3.772], [7.846, 4.301, 7.557], [11.892, 8.783, 3.313], [0.159, 3.318, 10.578], [11.476, 2.516, 13.171], [7.491, 4.883, 13.464], [3.228, 5.857, 0.38]]}}, "run_times": ["a learned potential's quench at 0.5 K/ps in LAMMPS, 4 melts to a run, 4 runs (400 atoms): 4,221 to 4,522 s each on 4 vCPUs (Intel Xeon).", "a learned potential's quench of 6 small cells in LAMMPS (80 atoms): 293 s on 4 vCPUs (AMD EPYC).", "r²SCAN-D3 relaxation, 6 runs (80 atoms): 220 to 438 s each on 16 vCPUs (AMD EPYC, Intel Xeon).", "r²SCAN-D3 single point, 6 runs (80 atoms): 10 to 31 s each on 16 vCPUs (AMD EPYC, Intel Xeon).", "HSE06 single point, 6 runs (80 atoms): 31 to 46 s each on 16 vCPUs (AMD EPYC, Intel Xeon)."]}